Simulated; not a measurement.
{"formula": "Ti3AuGa2", "space_group": "P4/mmm", "property": "relaxed structure and formation energy", "method": {"name": "r²SCAN", "program": "our DFT code", "known_error": "On alloys and other crystals with few anions or none in our tests, it missed measured formation enthalpies by 0.05 eV per atom and volumes by 1.5% on average. Its competing phases and elements may have used any of our builds. Put on one zero, their energies agreed within 0.13 meV per atom in nine of ten, but about one magnetic run in fifty ended in another state."}, "notes": ["A learned potential took the relaxation's first steps, and DFT finished it. No distortion of lower symmetry was looked for, except any that an order of spins or orbitals brings, so the crystal may be unstable against one.", "The values with spin–orbit coupling rest on a further run, with no atom moved and the spins started along c. All the others leave it out. In our tests on six compounds, our DFT code and VASP differed by 0.01 eV per atom on average in the coupling's effect on the formation energy.", "The hull is built from a list of measured and predicted phases of these elements, in the same method. Most of those were relaxed by a learned potential and then loosely by DFT, which in a few left the potential's cell as it was.", "In our tests the cohesive energies of 22 transition metals missed by 0.4 eV per atom on average, and a compound carries its elements' errors in proportion.", "The states at the Fermi level are averaged over about 0.1 eV.", "A label such as Ti1 counts that element's sites, in the structure's order.", "The formation energy is relative to ω-Ti (lower in r²SCAN than its usual form), fcc Au and α-Ga.", "Our list of phases has no other structure of this formula, so none was compared.", "r²SCAN can give a metal moments that are too large, or that the real one lacks, and can choose the wrong order."], "caution": "Some of these results are doubtful; see the notes after them.", "values": {"formation_energy_eV_per_atom": -0.496, "energy_above_hull_meV_per_atom": 17, "cohesive_energy_eV_per_atom": 4.35, "band_gap_eV": 0.0, "states_at_fermi_level_per_eV_per_atom": 0.71, "unenhanced_sommerfeld_coefficient_mJ_per_K2_per_mol_of_atoms": 1.68, "density_g_per_cm3": 8.36, "volume_Å3_per_atom": 15.89, "magnetic_order": "antiferromagnetic", "kind_of_order_is_decided_in_this_method": true, "net_moment_μB_per_formula_unit": 0.0, "formation_energy_with_spin_orbit_eV_per_atom": -0.509, "band_gap_with_spin_orbit_eV": 0.0, "states_at_fermi_level_with_spin_orbit_per_eV_per_atom": 0.71, "dimensions_of_bonding": 3, "is_polar": false, "nearest_neighbours_Å": {"Ti–Ga": 2.78, "Au–Au": 2.84}, "neighbours": {"Ti1": "8 Ga at 2.79 Å and 4 Ti at 2.84 Å [cuboctahedron]", "Ti2": "4 Ga at 2.78 Å, 4 Ti at 2.84 Å and 4 Au at 2.87 Å [cuboctahedron]", "Au": "4 Au at 2.84 Å and 8 Ti at 2.87 Å [cuboctahedron]", "Ga": "8 Ti (4 at 2.78 and 4 at 2.79 Å) and 4 Ga at 2.84 Å [cuboctahedron]"}, "shortest_distances_of_other_pairs_Å": {"Au–Ga": 3.97}, "lowest_mixture_of_other_formulas": [{"formula": "Ti6AuGa5", "space_group": "Immm", "share_of_atoms": 0.8, "formation_energy_eV_per_atom": -0.521, "structure_is_from": "OQMD"}, {"formula": "TiAu", "space_group": "Pmma", "share_of_atoms": 0.2, "formation_energy_eV_per_atom": -0.478, "structure_is_from": "the Materials Project"}], "energy_above_that_mixture_meV_per_atom": 17}, "structure": {"cell": {"a": 2.841, "c": 11.819}, "sites": [["Ti", "1a", 0, 0, 0], ["Ti", "2g", 0, 0, 0.3266], ["Au", "1d", 0.5, 0.5, 0.5], ["Ga", "2h", 0.5, 0.5, 0.1643]], "relaxed_in": "r²SCAN", "before_relaxation": {"source": "a calculated one from the Alexandria database", "space_group": "P4/mmm", "cell": {"a": 2.881, "c": 11.689}, "sites": [["Ti", "1a", 0, 0, 0], ["Ti", "2g", 0, 0, 0.3266], ["Au", "1d", 0.5, 0.5, 0.5], ["Ga", "2h", 0.5, 0.5, 0.1652]]}}, "notes_on_the_results": {"notes": ["In its magnetic order, a distortion shifts atoms by up to 0.02 Å, which is averaged out in the structure that is given."]}, "run_times": {"relaxation_and_ground_state": ["The learned potential PET-MAD, first guess at the structure, which DFT may not use (6 atoms): 17 s on 4 vCPUs (AMD EPYC).", "Our DFT code, r²SCAN single point, 13 runs: from 9 s (6 atoms, 484 k-points, light settings) to 32 s (12 atoms, 256 k-points, spin-polarised, light settings) on 4 vCPUs (AMD EPYC), summing to 4.8 min.", "Our DFT code, r²SCAN single point, 12 runs (spin-polarised): from 14 s (12 atoms, 256 k-points, light settings) to 51 s (24 atoms, 288 k-points) on 16 vCPUs, summing to 5.1 min.", "Our DFT code, r²SCAN relaxation, 6 runs (spin-polarised): from 15 s (6 atoms, 864 k-points, 4 steps) to 79 s (24 atoms, 288 k-points, 5 steps) on 16 vCPUs (AMD EPYC), summing to 3.5 min.", "Our DFT code, r²SCAN single point with band energies (24 atoms, 288 k-points, bands at 117 k-points, spin-polarised): 1.8 min on 16 vCPUs (AMD EPYC).", "Our DFT code, r²SCAN single point with density of states (24 atoms, 56 k-points, 448-point k-mesh for the density of states, spin-polarised): 46 s on 16 vCPUs (AMD EPYC).", "Our DFT code, r²SCAN+SOC single point with density of states (24 atoms, 56 k-points, 448-point k-mesh for the density of states): 2.6 min on 16 vCPUs (AMD EPYC).", "Together these used 4.0 vCPU-hours."]}}